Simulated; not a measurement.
{"formula": "RbTlThBr6", "space_group": "P-31c", "property": "effective masses", "method": {"name": "r²SCAN+rVV10 without spin–orbit coupling or phonons, as the bare bands' conductivity masses, averaged over each edge's carriers at 300 K", "program": "The DFT code and BoltzTraP2 26.3.1"}, "notes": ["A carrier's mass is the harmonic mean over directions.", "The distance to the next band is the least at one k-point, among the states within 0.1 eV of the edge.", "A density-of-states mass gives the effective density of states at 300 K, and can lie under the conductivity mass where a band isn't parabolic.", "In reality an actinide's 5f bands are much changed by spin–orbit coupling and by correlation, which are left out, so the figures for any edge that is made of them are only a rough guide.", "The remaining notes are on the crystal's structure and ground state.", "Without spin–orbit coupling, the gap in r²SCAN+rVV10 of a halide of Tl or Pb is typically about 10% too narrow.", "With spin–orbit coupling a gap in r²SCAN+rVV10 is usually too narrow, so it needn't be nearer the real one than the gap without."], "caution": "Some of these results are doubtful; see the notes after them.", "structure": {"cell": {"a": 8.256, "c": 12.352}, "sites": [["Rb", "2c", "1/3", "2/3", 0.25], ["Tl", "2b", 0, 0, 0], ["Th", "2d", "2/3", "1/3", 0.25], ["Br", "12i", 0.0521, 0.3807, 0.6194]], "relaxed_in": "r²SCAN+rVV10", "starting_structure": "a calculated one from the Alexandria database"}, "values": {"electron_mass_mₑ": 16, "electron_masses_by_direction_mₑ": {"in the ab plane": 25, "along c": 9.5}, "electron_density_of_states_mass_mₑ": 6.6, "effective_density_of_conduction_states_at_300_K_per_cm3": 4.3e+20, "conduction_bottom_at": "Γ", "distance_to_the_next_conduction_band_eV": 0.0, "hole_mass_mₑ": 0.98, "hole_masses_by_direction_mₑ": {"in the ab plane": 0.94, "along c": 1.1}, "hole_density_of_states_mass_mₑ": 0.92, "effective_density_of_valence_states_at_300_K_per_cm3": 2.2e+19, "valence_top_at": "Γ", "distance_to_the_next_valence_band_eV": 0.29}, "ground_state": {"method": "r²SCAN+rVV10", "program": "dft", "energy_above_hull_meV_per_atom": 67, "magnetic_order": "none"}, "notes_on_the_results": {"notes": ["With spin–orbit coupling the conduction bottom is at H, so the electrons' masses may differ from these."], "on_the_method": {"known_error": "We have no test on bands as narrow as its electrons', whose masses depend strongly on the functional, and whose real carriers often hop as small polarons."}}, "run_times": {"this_property": ["r²SCAN+rVV10 single point with band energies, 6 runs (18 atoms, 18 k-points): from 8 s (bands at 20 k-points) to 27 s (bands at 320 k-points) on 16 vCPUs, summing to 98 s.", "BoltzTraP2, band interpolation and Boltzmann transport (18 atoms, 19 bands, 149 irreducible k-points): 12 s on 4 vCPUs (AMD EPYC).", "Together these used 27 vCPU-minutes."]}}